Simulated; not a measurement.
{"molecule": "IrI", "what": "How iridium monoiodide ionises, takes up an electron and breaks into ions, in the gas", "formula": "IIr", "about": "Each species is calculated as one molecule in vacuum, in its lowest form found. Molecules are chosen to fill series, and some have never been made.", "series": ["The ions of MI, in the gas", "The ions of IrX, in the gas", "The ions of IrOₙI, in the gas", "The ions of IrIₙ, in the gas", "The ions of IrI(CO)ₙ, in the gas", "Ions by the loss of I from MI, in the gas", "Ions by the loss of X from IrX, in the gas", "Ions by the loss of I from IrOₙI, in the gas", "Ions by the loss of I from IrIₙ, in the gas", "Ions by the loss of I from IrI(CO)ₙ, in the gas"], "method": {"program": "PySCF 2.15.1, with density fitting. Our own code converges most of its orbitals, by direct minimisation, moves the atoms, and does some of its sums in a faster order.", "structures": "Relaxed in ωB97X-D3(BJ) and def2-TZVP (def2-SVP on C and H past 12 atoms), with core potentials beyond Kr, and with diffuse s and p functions for an anion. Differences of its forces gave the harmonic vibrations. Hirshfeld's charges and spins rest on spherical, spin-restricted Hartree–Fock atoms in their ground configurations, with fractional fillings.", "search": "A neutral's shapes, conformers and spins were searched with the learned potential OrbMol-v2, and then with DFT. Each ion was relaxed in its likely spins, first in def2-SVP, from the neutral's structure, from forms that the potential proposed and, with up to 8 atoms, from stretched and bent ones. It's the lowest form that any start reached, even if its bonds changed. Other isomers weren't searched for, and may lie lower.", "energies": "Differences of single points on those structures, with all electrons and scalar relativity (X2C), in x2c-TZVPPall with diffuse s, p and d functions (on H, x2c-TZVPall with a diffuse s). Each electronic state is the lowest found in ωB97X-D3(BJ), and the other methods start from it. Open shells are unrestricted, and so is a singlet where that was found to lower it. The main method is ωB97M-V, whose VV10 term is added after convergence, and B2GP-PLYP is a double hybrid. Each species has the spin that is lowest in ωB97M-V, unless all three other functionals put another lower. PBE0, and r²SCAN more so, tend to spread a hole or an extra electron too widely, which makes such ions too stable. An anion counts only if it holds its electron, in ωB97M-V and at its own structure, since the energy of one that doesn't depends on the basis.", "CCSD(T)": "On BHandHLYP's determinant of the same state, in x2c-QZVPPall with diffuse s to f functions (on H, x2c-TZVPPall with diffuse s and p). The empty orbitals are cut to the natural ones with fillings over about 10⁻⁴, and MP2 adds the rest. The valence is correlated, with the outer core of groups 1 to 12 and the filled d shell of groups 13 and 14. It isn't extrapolated to a complete basis.", "shared_terms": "Every method's value includes the same spin–orbit shift, from two-component X2C with Boettger's screening, in a split-valence basis, with 30% exact and 70% non-collinear Slater exchange, whose spin part is scaled where a transition metal's spin would otherwise change. In tests that scaling itself lowered a state by up to 0.14 eV (2% of an ionisation energy), and which states had it isn't recorded. The shift can also miss much of a degenerate level's lowering, which matters most in small radicals of heavy metals. Adiabatic values and thresholds are for 0 K, with the same unscaled zero-point energies. Vertical ones have none. An affinity is positive where the anion lies below the neutral.", "neutrals_whose_search_was_refined_in_PBE0-D3(BJ)_in_dft": ["IrI"]}, "checks_against_measurements": ["On 24 measured vertical ionisation energies of transition metals' compounds (d⁰ and d¹⁰ halides and oxides, metallocenes and two carbonyls), ωB97M-V is off by a mean of 0.22 eV (2.3%), which passes the limit of 5% that was set beforehand, as do its trends. It had no case like this one, so this counts as unchecked.", "On 23 measured adiabatic ionisation energies of transition metals' compounds (small oxides, carbonyls, Cp compounds and three monofluorides), ωB97M-V is off by a mean of 0.22 eV (2.9%), which passes the limit of 5% that was set beforehand, as do its trends. It had no case like this one, so this counts as unchecked.", "On 36 measured adiabatic electron affinities of transition metals' compounds (mostly oxides and carbonyls, with only two halides), ωB97M-V is off by a mean of 0.20 eV (9.8%), which passes the limit of 12% that was set beforehand, as do its trends. It had no case like this one, so this counts as unchecked.", "On 14 measured vertical detachment energies (two thirds of them of metal halides' closed-shell anions), ωB97M-V is off by a mean of 0.13 eV (2.7%), but that is too few to judge. It gave no value for 1 more. Its mean signed error is -2.0%, and its largest is 0.22 eV. Its differences between related molecules are 17% off, and 5 of the 5 that are clearly not zero have the right sign. The other methods' mean errors are PBE0-D3(BJ) 11.1% on 14, r²SCAN-D4 15.0% on 14, B2GP-PLYP-D3(BJ) 5.4% on 14, CCSD(T) 1.2% on 14.", "On 16 measured thresholds of dissociative ionisation (of halomethanes, three hydrides and three carbonyls), ωB97M-V is off by a mean of 0.25 eV (2.1%), which passes the limit of 3% that was set beforehand, as do its trends. It had no case like this one, so this counts as unchecked.", "Vertical affinities and the other thresholds have no check of their own."], "check_of_the_search": "120 of these molecules, of up to 25 atoms, were drawn at random and calculated again from other starts, with twice the search. Of 63 main-group ones, 59 kept their ionisation energies and adiabatic affinity within 0.05 eV (about 0.5% of an ionisation energy), and in 1 a value changed by over 0.2 eV or only one search found the ion. Of 57 with a transition metal, 54 kept their ionisation energies and adiabatic affinity within 0.05 eV (about 0.5% of an ionisation energy), and in none a value changed by over 0.2 eV or only one search found the ion.", "check_in_a_second_code": "Psi4 1.11 repeated ωB97M-V's single points for 56 small molecules drawn at random, from its own first guess and with no search for the electronic state. Of 99 adiabatic ionisation energies and affinities, 88 agree within 0.02 eV (about 0.2% of an ionisation energy, or 1% of an affinity), and 9 differ by over 0.1 eV. In 8 of those Psi4's total energies are the higher, as they would be if it stopped in a higher state. The median difference is 0.3 meV. ", "doubts": ["ωB97X-D3(BJ)'s bonds from iodine to heavy atoms are often 1 to 2% shorter than PBE0-D3(BJ)'s, and probably too short and stiff. We estimate that this lowers every method's vertical affinity and detachment energy by about 0.05 eV for each iodine, and by up to 0.3 eV (10 to 17%) in SnI4.", "Some of these results are doubtful; see the notes after them."], "ionisation": {"vertical_ionisation_energy": {"eV": {"ωB97M-V": 8.59, "PBE0-D3(BJ)": 8.44, "r²SCAN-D4": 8.39, "B2GP-PLYP-D3(BJ)": 8.46, "CCSD(T)": 8.41}, "agreement": "They agree on its sign, and span 0.20 eV (2% of ωB97M-V's).", "of_which_eV": {"spin–orbit": 0.01}}, "adiabatic_ionisation_energy": {"eV": {"ωB97M-V": 8.65, "PBE0-D3(BJ)": 8.51, "r²SCAN-D4": 8.46, "B2GP-PLYP-D3(BJ)": 8.51, "CCSD(T)": 8.49}, "agreement": "They agree on its sign, and span 0.19 eV (2% of ωB97M-V's).", "of_which_eV": {"zero-point": 0.0, "spin–orbit": 0.12}}, "the_ion's_relaxation_from_the_neutral's_structure_in_ωB97M-V_eV": -0.05, "the_orbital_that_is_emptied_in_ωB97M-V": {"percent_on": {"Ir 5d": 83, "I 5p": 16}, "rms_radius_Å": 1.5, "without_that_electron_it_is_a": "quartet"}}, "attachment": {"vertical_electron_affinity": {"eV": {"ωB97M-V": 1.7, "PBE0-D3(BJ)": 1.72, "r²SCAN-D4": 1.72, "B2GP-PLYP-D3(BJ)": 1.64, "CCSD(T)": 1.87}, "agreement": "They agree on its sign, and span 0.23 eV (14% of ωB97M-V's).", "of_which_eV": {"spin–orbit": -0.19}}, "adiabatic_electron_affinity": {"eV": {"ωB97M-V": 1.87, "PBE0-D3(BJ)": 1.93, "r²SCAN-D4": 2.04, "B2GP-PLYP-D3(BJ)": 1.94, "CCSD(T)": 2.02}, "agreement": "They agree on its sign, and span 0.17 eV (9% of ωB97M-V's).", "of_which_eV": {"zero-point": 0.0, "spin–orbit": -0.08}}, "anion's_vertical_detachment_energy": {"eV": {"ωB97M-V": 2.01, "PBE0-D3(BJ)": 2.12, "r²SCAN-D4": 2.26, "B2GP-PLYP-D3(BJ)": 2.11, "CCSD(T)": 2.2}, "agreement": "They agree on its sign, and span 0.25 eV (12% of ωB97M-V's).", "of_which_eV": {"spin–orbit": -0.06}}, "the_ion's_relaxation_from_the_neutral's_structure_in_ωB97M-V_eV": -0.05, "the_extra_electron's_orbital_in_the_relaxed_anion_in_ωB97M-V": {"percent_on": {"Ir 6s": 50, "I 5p": 26, "Ir 5d": 10, "beyond the free atoms' filled and partly filled shells": 13}, "rms_radius_Å": 2.3, "without_that_electron_it_is_a": "triplet"}}, "breaking": {"a_threshold_is": "The least energy that an electron has to bring, for two parts at rest in their lowest forms. An ion can appear later than that, since no barrier or rate of breaking is calculated, and attachment happens only at the molecule's resonances, which aren't calculated either. A negative threshold means that the step gives out energy. To break a bond into neutrals or an ion pair, an electron usually has to excite the molecule first, which can take several eV more than the energy given. Only the breaks that are listed were calculated, and another, such as one within a ligand or the loss of H2 or HX, may need less.", "breaks": [{"parts": [{"species": "Ir", "name": "iridium atom", "spins": {"Ir": "quartet", "Ir⁺": "quintet", "Ir⁻": "triplet"}, "in_ωB97M-V_eV": {"adiabatic ionisation energy": 8.86, "adiabatic electron affinity": 1.39}}, {"species": "I", "name": "iodine atom", "spins": {"I": "doublet", "I⁺": "triplet", "I⁻": "singlet"}, "in_ωB97M-V_eV": {"adiabatic ionisation energy": 10.32, "adiabatic electron affinity": 2.92}}], "thresholds": [{"bond dissociation energy at 0 K": "IrI → Ir + I", "eV": {"ωB97M-V": 2.57, "PBE0-D3(BJ)": 2.6, "r²SCAN-D4": 2.76, "B2GP-PLYP-D3(BJ)": 2.61, "CCSD(T)": 2.56}, "agreement": "They agree on its sign, and span 0.20 eV (8% of ωB97M-V's).", "of_which_eV": {"zero-point": -0.01, "spin–orbit": -0.32}}, {"dissociative ionisation": "e⁻ + IrI → Ir⁺ + I + 2 e⁻", "eV": {"ωB97M-V": 11.44, "PBE0-D3(BJ)": 11.46, "r²SCAN-D4": 11.6, "B2GP-PLYP-D3(BJ)": 11.42, "CCSD(T)": 11.23}, "agreement": "They agree on its sign, and span 0.37 eV (3% of ωB97M-V's).", "of_which_eV": {"zero-point": -0.01, "spin–orbit": -0.26}, "dissociation_energy_of_IrI⁺_into_these_in_ωB97M-V_eV": 2.79}, {"dissociative ionisation": "e⁻ + IrI → Ir + I⁺ + 2 e⁻", "eV": {"ωB97M-V": 12.9, "PBE0-D3(BJ)": 12.96, "r²SCAN-D4": 13.14, "B2GP-PLYP-D3(BJ)": 12.88, "CCSD(T)": 12.82}, "agreement": "They agree on its sign, and span 0.32 eV (2% of ωB97M-V's).", "of_which_eV": {"zero-point": -0.01, "spin–orbit": -0.53}, "dissociation_energy_of_IrI⁺_into_these_in_ωB97M-V_eV": 4.25}, {"dissociative attachment": "e⁻ + IrI → Ir⁻ + I", "eV": {"ωB97M-V": 1.18, "PBE0-D3(BJ)": 1.19, "r²SCAN-D4": 1.17, "B2GP-PLYP-D3(BJ)": 1.11, "CCSD(T)": 0.91}, "agreement": "They agree on its sign, and span 0.28 eV (24% of ωB97M-V's).", "of_which_eV": {"zero-point": -0.01, "spin–orbit": -0.09}, "dissociation_energy_of_IrI⁻_into_these_in_ωB97M-V_eV": 3.05}, {"dissociative attachment": "e⁻ + IrI → Ir + I⁻", "eV": {"ωB97M-V": -0.35, "PBE0-D3(BJ)": -0.37, "r²SCAN-D4": -0.25, "B2GP-PLYP-D3(BJ)": -0.3, "CCSD(T)": -0.38}, "agreement": "They agree on its sign, and span 0.13 eV (37% of ωB97M-V's).", "of_which_eV": {"zero-point": -0.01, "spin–orbit": -0.01}, "dissociation_energy_of_IrI⁻_into_these_in_ωB97M-V_eV": 1.52}, {"ion pair": "e⁻ + IrI → Ir⁺ + I⁻ + e⁻", "eV": {"ωB97M-V": 8.51, "PBE0-D3(BJ)": 8.49, "r²SCAN-D4": 8.6, "B2GP-PLYP-D3(BJ)": 8.51, "CCSD(T)": 8.29}, "agreement": "They agree on its sign, and span 0.31 eV (4% of ωB97M-V's).", "of_which_eV": {"zero-point": -0.01, "spin–orbit": 0.05}}]}], "notes": ["In ωB97M-V the lowest dissociative ionisation here is e⁻ + IrI → Ir⁺ + I + 2 e⁻, at 11.44 eV. It's the lowest in the other methods too.", "In ωB97M-V the lowest dissociative attachment here is e⁻ + IrI → Ir + I⁻, at -0.35 eV. It's the lowest in the other methods too."]}, "structures": [{"species": "IrI", "spin": "triplet", "⟨S²⟩_in_ωB97M-V": 2.01, "spins_relaxed": ["singlet", "triplet"], "electronic_energies_of_other_low_spins_over_this_one_eV": {"singlet": {"ωB97M-V": 0.36, "PBE0-D3(BJ)": 0.33, "r²SCAN-D4": 0.36, "B2GP-PLYP-D3(BJ)": 0.37, "note": "This is a mixture of spins (⟨S²⟩ is 1.00 in ωB97M-V), so the pure singlet's gap may differ much. It's probably about twice as large."}}, "in_ωB97X-D3(BJ)": {"parts": [{"part": "Ir", "count": 1, "Hirshfeld_charge_e": 0.12, "Hirshfeld_spin": 1.89}, {"part": "I", "count": 1, "distances_Å": {"Ir–I": 2.461}, "Hirshfeld_charge_e": -0.12, "Hirshfeld_spin": 0.11}], "zero_point_energy_eV": 0.014, "harmonic_wavenumbers_cm⁻¹": "230", "atoms_Å": "Ir 0.000 0.000 0.000; I -2.407 0.069 -0.508"}}, {"species": "IrI⁺", "spin": "quartet", "⟨S²⟩_in_ωB97M-V": 3.77, "spins_relaxed": ["doublet", "quartet", "sextet"], "electronic_energies_of_other_low_spins_over_this_one_eV": {"doublet": {"ωB97M-V": 0.42, "PBE0-D3(BJ)": 0.47, "r²SCAN-D4": 0.52, "B2GP-PLYP-D3(BJ)": 0.54, "note": "This is a mixture of spins (⟨S²⟩ is 1.76 in ωB97M-V), so the pure doublet's gap may differ much."}}, "starts_relaxed": {"by DFT": 9}, "in_ωB97X-D3(BJ)": {"parts": [{"part": "Ir", "count": 1, "Hirshfeld_charge_e": 0.59, "Hirshfeld_spin": 2.31}, {"part": "I", "count": 1, "distances_Å": {"Ir–I": 2.37}, "Hirshfeld_charge_e": 0.41, "Hirshfeld_spin": 0.69}], "zero_point_energy_eV": 0.017, "harmonic_wavenumbers_cm⁻¹": "276", "atoms_Å": "Ir 0.000 0.000 0.000; I -2.333 0.097 -0.409"}}, {"species": "IrI⁻", "spin": "quartet", "⟨S²⟩_in_ωB97M-V": 3.76, "spins_relaxed": ["doublet", "quartet"], "electronic_energies_of_other_low_spins_over_this_one_eV": {"doublet": {"ωB97M-V": 0.04, "PBE0-D3(BJ)": 0.09, "r²SCAN-D4": 0.19, "B2GP-PLYP-D3(BJ)": 0.17}}, "starts_relaxed": {"by DFT": 8}, "in_ωB97X-D3(BJ)": {"parts": [{"part": "Ir", "count": 1, "Hirshfeld_charge_e": -0.52, "Hirshfeld_spin": 2.77}, {"part": "I", "count": 1, "distances_Å": {"Ir–I": 2.64}, "Hirshfeld_charge_e": -0.48, "Hirshfeld_spin": 0.23}], "zero_point_energy_eV": 0.01, "harmonic_wavenumbers_cm⁻¹": "156", "atoms_Å": "Ir 0.000 0.000 0.000; I -2.587 0.062 -0.520"}}], "notes_on_the_results": {"doubts": ["The spin–orbit shift, which is only rough for a transition metal's ions, is 0.53 eV for e⁻ + IrI → Ir + I⁺ + 2 e⁻ (and over 0.1 eV for the adiabatic ionisation energy, the vertical electron affinity and 2 more thresholds).", "The doublet of IrI⁻ lies too close to its quartet to be sure of its spin.", "The methods disagree on the spin of Ir⁺: the triplet is lower in ωB97M-V, by up to 0.13 eV. The relaxed Ir⁺ is taken as the quintet in every method.", "In the reference determinant of CCSD(T), IrI⁻ at the neutral's structure is a mixture of spins (⟨S²⟩ is 1.03, against 0.75 for a pure doublet), which makes CCSD(T) and B2GP-PLYP-D3(BJ) less sure.", "With the spin–orbit shift, which the relaxation lacks, the relaxed IrI⁺ is 0.06 eV higher than at the neutral's structure, so it may not be the lowest form."]}, "run_times": ["ωB97X-D3(BJ) relaxations of a neutral species, with its vibrations, and its single points in four functionals and with spin–orbit coupling, and its ions at that structure, its Hartree–Fock orbitals and its dipole in small fields, in PySCF, 3 runs (1 to 2 atoms): 43 to 704 s each on 4 vCPUs (AMD EPYC).", "CCSD(T) in a quadruple-zeta basis, in PySCF, 3 runs (2 atoms): 117 to 243 s each on 8 vCPUs (AMD EPYC, Intel Xeon).", "ωB97X-D3(BJ) relaxations of a cation, with its vibrations, and its single points in four functionals and with spin–orbit coupling, in PySCF, 3 runs (1 to 2 atoms): 61 to 486 s each on 4 vCPUs (AMD EPYC).", "ωB97X-D3(BJ) relaxations of an anion, with its vibrations, and its single points in four functionals and with spin–orbit coupling, in PySCF, 3 runs (1 to 2 atoms): 39 to 489 s each on 4 vCPUs (AMD EPYC, Intel Xeon).", "CCSD(T) in a quadruple-zeta basis, in PySCF, 6 runs (1 atoms): 11 to 87 s each on 4 vCPUs (AMD EPYC)."]}